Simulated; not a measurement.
{"formula": "Tl2Pb3ThTe6", "space_group": "C2/m", "property": "Bader charges", "method": {"name": "r²SCAN+rVV10, with Bader's analysis of the density", "program": "our DFT code", "known_error": "In our tests on over 100 crystals, our DFT code's and VASP's mean charges of an element differed by 0.01 e in the median, and by about 0.3 e at most, in perchlorates, where our DFT code's match a calculation with all the electrons."}, "notes": ["A Bader charge is not an oxidation state: in a salt it's usually smaller, and in an alloy it also counts how the atoms share the space.", "Our own script averages the atoms' charges, and gives any maximum of the density on a bond between two like atoms of a non-metal or metalloid to those atoms.", "The values leave out spin–orbit coupling.", "The remaining notes are on the crystal's structure and ground state.", "Without spin–orbit coupling, the gap in r²SCAN+rVV10 of a compound of Pb, Bi or Po can be far wider than the real one, as it is in PbTe and Bi₂Te₃.", "With spin–orbit coupling a gap in r²SCAN+rVV10 is usually too narrow, so it needn't be nearer the real one than the gap without."], "structure": {"cell": {"a": 8.106, "b": 14.019, "c": 7.938, "beta": 109.83}, "sites": [["Tl", "4g", 0, 0.1693, 0], ["Pb", "2c", 0, 0, 0.5], ["Pb", "4h", 0, 0.3378, 0.5], ["Th", "2b", 0, 0.5, 0], ["Te", "4i", 0.2696, 0, 0.2535], ["Te", "8j", 0.2398, 0.3438, 0.249]], "relaxed_in": "r²SCAN+rVV10", "starting_structure": "a calculated one from the Alexandria database"}, "values": {"mean_charges_e": {"Tl": 0.43, "Pb": 0.79, "Th": 2.0, "Te": -0.87}, "mean_basin_volumes_Å3": {"Tl": 30.5, "Pb": 28.5, "Th": 24.9, "Te": 42.2}}, "ground_state": {"method": "r²SCAN+rVV10", "program": "our DFT code", "energy_above_hull_meV_per_atom": 13, "magnetic_order": "none"}, "run_times": {"this_property": ["Our DFT code, r²SCAN+rVV10 single point with Bader charges (12 atoms, 96 k-points): 14 s on 16 vCPUs (Intel Xeon)."]}}